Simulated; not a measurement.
{"formula": "WMoTe4", "space_group": "Cmm2", "property": "relaxed structure and formation energy", "method": {"name": "r²SCAN+rVV10", "program": "our DFT code", "known_error": "On layered crystals in our tests, it missed measured formation enthalpies by 0.08 eV per atom and volumes by 1.9% on average. Its competing phases and elements may have used any of our builds. Put on one zero, their energies agreed within 0.13 meV per atom in nine of ten, but about one magnetic run in fifty ended in another state."}, "notes": ["A learned potential took the relaxation's first steps, and DFT finished it. No distortion of lower symmetry was looked for, except any that an order of spins or orbitals brings, so the crystal may be unstable against one.", "The values with spin–orbit coupling rest on a further run, with no atom moved. All the others leave it out. In our tests on six compounds, our DFT code and VASP differed by 0.01 eV per atom on average in the coupling's effect on the formation energy.", "The hull is built from a list of measured and predicted phases of these elements, in the same method. Most of those were relaxed by a learned potential and then loosely by DFT, which in a few left the potential's cell as it was.", "In our tests the cohesive energies of 22 transition metals missed by 0.4 eV per atom on average, and a compound carries its elements' errors in proportion.", "A label such as Te1 counts that element's sites, in the structure's order.", "The formation energy is relative to bcc W, bcc Mo and trigonal Te.", "Without spin–orbit coupling, a narrow gap in r²SCAN+rVV10 of a compound of Sb, Te, Hg or Tl can be too wide as well as too narrow.", "With spin–orbit coupling a gap in r²SCAN+rVV10 is usually too narrow, so it needn't be nearer the real one than the gap without."], "caution": "Some of these results are doubtful; see the notes after them.", "values": {"formation_energy_eV_per_atom": -0.186, "energy_above_hull_meV_per_atom": 25, "cohesive_energy_eV_per_atom": 4.25, "band_gap_eV": 1.04, "gap_is_direct": false, "least_direct_gap_eV": 1.14, "density_g_per_cm3": 8.31, "volume_Å3_per_atom": 26.32, "magnetic_order": "none", "formation_energy_with_spin_orbit_eV_per_atom": -0.167, "band_gap_with_spin_orbit_eV": 0.85, "least_direct_gap_with_spin_orbit_eV": 0.94, "dimensions_of_bonding": 2, "is_polar": true, "nearest_neighbours_Å": {"Mo–Te": 2.72, "W–Te": 2.72}, "neighbours": {"W": "6 Te at 2.72 Å [WTe₆ trigonal prism]", "Mo": "6 Te at 2.72 Å [MoTe₆ trigonal prism]", "Te1": "1 W at 2.72 Å and 2 Mo at 2.72 Å", "Te2": "1 Mo at 2.72 Å and 2 W at 2.72 Å"}, "shortest_distances_of_other_pairs_Å": {"W–Mo": 3.53, "W–W": 3.55, "Mo–Mo": 3.55}, "lowest_mixture_of_other_formulas": [{"formula": "MoTe2", "space_group": "P6_3/mmc", "share_of_atoms": 0.5, "formation_energy_eV_per_atom": -0.306, "structure_is_from": "the Materials Project"}, {"formula": "WTe2", "space_group": "Pmn2_1", "share_of_atoms": 0.5, "formation_energy_eV_per_atom": -0.115, "structure_is_from": "the Materials Project"}], "energy_above_that_mixture_meV_per_atom": 25}, "structure": {"cell": {"a": 3.553, "b": 14.522, "c": 6.121}, "sites": [["W", "2a", 0, 0, 0], ["Mo", "2b", 0, 0.5, 0.4983], ["Te", "4e", 0, 0.1238, 0.3332], ["Te", "4e", 0, 0.3766, 0.8327]], "relaxed_in": "r²SCAN+rVV10", "before_relaxation": {"source": "a calculated one from the Open Quantum Materials Database", "space_group": "Cmm2", "cell": {"a": 3.561, "b": 14.993, "c": 6.149}, "sites": [["W", "2a", 0, 0, 0], ["Mo", "2b", 0, 0.5, 0.4984], ["Te", "4e", 0, 0.1212, 0.3331], ["Te", "4e", 0, 0.379, 0.8322]]}}, "notes_on_the_results": {"notes": ["In a separate calculation of its elastic constants at 0 K, a strain lowered the structure's energy, so it came out mechanically unstable. These values are for it undistorted.", "Through its 6 Te, W shares edges with 2 W and 4 Mo. Through its 6 Te, Mo shares edges with 4 W and 2 Mo.", "The strongest bonds, judged by their lengths, form layers, and the shortest contact between those is Te–Te at 4.07 Å.", "Another structure of this formula, one from Alexandria in space group Cm, lies 16 meV per atom below the crystal. That structure has a formation energy of −0.202 eV per atom and 26.3 Å³ per atom, and is listed with 6 atoms in its primitive cell. On its own mesh of k-points, that structure's gap is zero in r²SCAN+rVV10.", "No moments survive from a start with parallel spins.", "The band gap is indirect, from the zone-boundary point k = (0, 1, 0) to a point near k = (0.21, 0, 0.43). The least direct gap lies at a point near k = (0.33, 1, 0). Here k is in the reciprocal axes of the conventional cell."]}, "run_times": {"relaxation_and_ground_state": ["The learned potential PET-MAD, first guess at the structure, which DFT may not use (6 atoms): 13 s on 4 vCPUs (AMD EPYC).", "Our DFT code, r²SCAN+rVV10 single point, 2 runs (6 atoms): 11 s (48 k-points) and 14 s (60 k-points, spin-polarised) on 4 vCPUs (AMD EPYC).", "Our DFT code, r²SCAN+rVV10 relaxation (6 atoms, 60 k-points, 9 steps): 22 s on 4 vCPUs (AMD EPYC).", "Our DFT code, r²SCAN+rVV10 relaxation (6 atoms, 240 k-points, 4 steps): 11 s on 16 vCPUs (AMD EPYC).", "Our DFT code, r²SCAN+rVV10 single point with band energies, 4 runs (6 atoms, 60 k-points): from 9 s (bands at 11 k-points) to 22 s (bands at 103 k-points) on 4 vCPUs (AMD EPYC), summing to 56 s.", "Our DFT code, r²SCAN+rVV10+SOC single point with band energies (6 atoms, 48 k-points, bands at 13 k-points): 29 s on 4 vCPUs (AMD EPYC).", "Our DFT code, r²SCAN+rVV10+SOC single point with band energies (6 atoms, 48 k-points, with a search for the band edges over many further k-points): 12 s on 16 vCPUs (AMD EPYC).", "Together these used 16 vCPU-minutes."]}}